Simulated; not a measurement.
{"formula": "Co3O4", "space_group": "Fd-3m", "property": "relaxed structure and ground state", "method": {"name": "vdW-DF-cx", "program": "VASP 6.6.1", "in_general": "The crystal is relaxed with density functional theory in VASP, a plane-wave PAW code, using vdW-DF-cx, a nonlocal van der Waals functional, with spin. DFT starts from a learned potential's guess (PET-MAD or PET-OMat) where that lies near the starting structure, and from the starting structure too where the guess goes far. A few collinear magnetic orders are tried wherever a moment survives, and the relaxation keeps the starting symmetry unless such an order lowers it. All this is at 0 K, for perfectly ordered crystals, without zero-point energy, spin–orbit coupling or a Hubbard U. VASP gives the energies, forces and stresses, and our own optimiser moves the atoms and the cell, with the stress corrected for the finite cutoff.", "caveats": ["This functional's exchange is a GGA's, which makes a magnetic insulator's gap far too narrow, or closes it. In our test rev-vdW-DF2 gave NiCl₂ 1.0 eV, where HSE06 gave 4.2."]}, "notes": ["This functional's exchange is a GGA's, which makes a magnetic insulator's gap far too narrow, or closes it. In our test rev-vdW-DF2 gave NiCl₂ 1.0 eV, where HSE06 gave 4.2."], "structure": {"origin_choice": 2, "cell": {"a": 8.013}, "sites": [["Co", "8a", 0.125, 0.125, 0.125], ["Co", "16d", 0.5, 0.5, 0.5], ["O", "32e", 0.2625, 0.2625, 0.2625]], "relaxed_in": "vdW-DF-cx", "starting_structure": "a measured one from the Crystallography Open Database", "before_relaxation": {"space_group": "Fd-3m", "origin_choice": 2, "cell": {"a": 8.082}, "sites": [["Co", "8a", 0.125, 0.125, 0.125], ["Co", "16d", 0.5, 0.5, 0.5], ["O", "32e", 0.2627, 0.2627, 0.2627]]}}, "values": {"volume_Å3_per_atom": 9.19, "density_g_per_cm3": 6.22, "formation_energy_eV_per_atom": -1.119, "band_gap_eV": 0.26, "least_direct_gap_eV": 0.26, "magnetic_order": "antiferromagnetic", "net_spin_moment_μB_per_formula_unit": 0.0, "largest_atomic_spin_moment_μB": 2.07}, "measured": ["Measured at 301 K: a = 8.082 Å (Physics and Chemistry of Minerals 17, 168, 1990; COD 9005887). The relaxed volume is 2.5% smaller. In the measured cell, the relaxed fractional coordinates put every atom within 0.01 Å of its measured place."], "notes_on_the_results": {"notes": ["Relaxed Co₃O₄: space group Fd-3m, 14 atoms in the primitive cell, 9.19 Å³ per atom, 6.22 g/cm³", "Neighbours: Co1 has 4 O at 1.91 Å [CoO₄ tetrahedron]. Co2 has 6 O at 1.91 Å [CoO₆ octahedron, angles 84 to 96°]. O has 4 Co at 1.91 Å. The shortest Co–Co distance is 2.83 Å.", "Formation energy: −1.119 eV per atom, from ferromagnetic hcp Co (space group P6_3/mmc) and O₂ molecules.", "Magnetism: antiferromagnetic, with no net moment. Spins are opposed in all of the Co1–Co1 pairs at 3.47 Å. The spins form alternating (100) layers, 2.0 Å apart. The moments within atomic spheres, whose radii are about 0.4 of each atom's shortest bond and so grow with it, are Co1 ±2.07, O ±0.06 μB.", "This is the lowest state found from 11 collinear starts. On the structure relaxed from parallel spins, rougher runs with fewer k-points give the states these energies in meV per magnetic atom, by the share of Co1–Co1 pairs that are opposed: this order (all at 3.47 Å), −35; 3/4 at 3.47 Å, −26; half at 3.47 Å, −16.9; parallel, 0. With the full k-points, and relaxed only where that promised a gain, this state lies 37 meV per magnetic atom below parallel spins. Relaxing this order promised next to no gain, so its structure is the one to which the parallel start relaxed. The list leaves out further states, from +4.4 up. The atoms that count as magnetic here are 1/3 of the Co.", "Band gap (vdW-DF-cx): 0.26 eV, direct, at X."]}, "run_times": {"this_calculation": ["VASP, vdW-DF-cx single point, 11 runs (14 atoms): from 37 s (4×4×4 k-mesh, light settings) to 17 min (5×5×5 k-mesh, spin-polarised, light settings) on 16 vCPUs, summing to 49 min.", "VASP, vdW-DF-cx single point, 3 runs (28 atoms, 32 k-points, spin-polarised, light settings): 2.7 to 3.7 min each on 32 vCPUs (Intel Xeon), summing to 9.1 min.", "The learned potential PET-OMat, finite-difference Hessian to precondition DFT's relaxation (14 atoms): 9 s on 4 vCPUs (AMD EPYC).", "VASP, vdW-DF-cx relaxation (14 atoms, 4×4×4 k-mesh, spin-polarised, 4 steps): 5.2 min on 16 vCPUs (AMD EPYC).", "VASP, vdW-DF-cx single point with band energies (14 atoms, 6×6×6 k-mesh, bands at 49 k-points, spin-polarised): 4.9 min on 16 vCPUs (Intel Xeon).", "Together these used 21 vCPU-hours."]}}